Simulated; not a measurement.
{"material": "amorphous SiO₂/largely crystalline HfO₂ with an oxide layer of 50% Bi and 50% Ca", "family": "dipole layers between amorphous silica and largely crystalline hafnia", "design": {"dopant": "Ca", "codopant": "Bi", "share": 50}, "added_cations_1e14_per_cm2": {"Bi": 3.63, "Ca": 3.63}, "method": "Learned potentials made this structure. NEP89 quenched the two films, and PET-MAD relaxed them, and then, with every mass set to 25 u, melted the middle of the stack at 5000 K, held it at 3200 K for 4.5 ps, cooled it to 1400 K in 9 ps and then to 100 K, and relaxed it. r²SCAN at 500 eV (PAW, Γ point, dipole correction) then relaxed it for up to 12 steps, towards 0.12 eV/Å. Atoms tagged 0 stayed where the potentials put them, and those tagged 2 moved as one body. The undoped stacks' and crystalline oxides' values were calculated beforehand in the DFT code, with the same PAW files. A threshold shift is the vacuum step of a blank, which is the same stack with a layer of HfO₂, less this stack's.", "check_against_measurements": "This method missed its check: for six elements, differences between mean shifts were 0.32 V off, where 0.25 was allowed and predicting no change gives 0.44. That supports a large change's direction, and not its size. The other quantities are unchecked. No measured shift was compared for Bi. No measured shift was compared for Ca.", "limits": "There is no silicon channel, gate metal or fixed charge, and the layer was put at the interface by hand. The potentials have no explicit long-range electrostatics. PET-MAD's energies favour large dipoles more than r²SCAN's do, so it probably exaggerates differences between layers. The slab's free faces can set its gap. The melt's height is fixed by an assumed volume for each oxide, which the added thickness mostly repeats.", "note": "This is one small glass. Its step scatters from glass to glass by 0.6 to 1.2 V, depending on the layer, so only the mean of many is a prediction. A state's shares are as the DFT code divides it among the atoms, and another division would give other shares.", "zero_of_the_shifts": "The blank only adds HfO₂ to HfO₂, which should shift nothing, yet its vacuum step lies 0.26 ± 0.05 V from that of the stack with no layer, for an unknown cause. So the zero of these shifts is unsure by about that much, and those from the blank were mostly more negative than the measured ones.", "threshold_shift_of_all_cells_V": {"mean": -0.897, "standard_error": 0.081, "cells": 127, "mean_from_the_stack_with_no_layer": -0.626}, "r2SCAN": {"vacuum_step_hafnia_less_silica_eV": -0.006, "slab_gap_eV": 3.963, "highest_filled_state_shares": {"O": 0.94, "Si": 0.0, "Hf": 0.05, "Ca": 0.0, "Bi": 0.01}, "lowest_empty_state_shares": {"O": 0.55, "Si": 0.1, "Hf": 0.14, "Ca": 0.05, "Bi": 0.16}, "threshold_shift_V": -1.889, "largest_force_left_eV_per_angstrom": 0.075, "dopants": {"Bi": {"effective_coordination_number": 4.16, "oxygen_bond_angstrom": 2.234, "share_of_its_oxygens_on_Si": 0.62, "share_of_its_oxygens_on_Hf": 0.31}, "Ca": {"effective_coordination_number": 5.04, "oxygen_bond_angstrom": 2.346, "share_of_its_oxygens_on_Si": 0.58, "share_of_its_oxygens_on_Hf": 0.53}}, "Si_O_Si_bridges": 41, "oxygens_on_one_Si": 14, "O_O_bonds": 0}, "structure_from_the_learned_potentials": {"cell_angstrom": [10.5, 10.5, 29.0], "elements": "O O O O Si Si O Si Si Si Si O O Si O O O O Si O O O Si O O O Si Si O Si Si Si Si O O O O Si O O O Si O Si O O O O Si O O O O O O Si Si O Si O O O O O Si O O O O Si O O Hf O O O O O O O O O O O O O O Hf O Hf O Hf O O Hf O O O O O Hf Hf O Hf O O O O O Hf O Hf Hf Hf O Hf O Hf O Hf O O O O O O Hf Hf Hf O Hf O O O Hf Hf Hf O O O O Hf Hf O Ca O Bi O O O Ca Bi O O O Bi O O O Bi Ca Ca", "tags": "111001101011111101001001001001000101011101111011100000110100111010100101112111121122211222112212121121212222222112221212121211122212112121121112111111111111111111", "positions_angstrom": [[1.052, 3.102, 10.426], [10.192, 9.108, 12.31], [3.417, 5.239, 12.533], [1.158, 9.436, 7.394], [10.282, 9.322, 8.2], [7.035, 7.807, 16.863], [7.044, 1.752, 15.175], [3.871, 9.848, 6.708], [7.143, 9.002, 14.074], [7.702, 5.45, 6.66], [3.722, 0.272, 9.633], [3.569, 7.054, 10.583], [2.234, 7.497, 12.92], [3.317, 7.597, 14.189], [8.07, 9.009, 10.674], [8.606, 9.656, 14.254], [6.388, 6.367, 6.46], [1.274, 5.79, 11.083], [8.786, 3.986, 9.053], [4.925, 8.612, 6.538], [10.1, 4.876, 9.365], [4.45, 1.598, 9.03], [5.206, 7.167, 7.221], [1.537, 1.869, 12.731], [5.641, 7.363, 8.786], [8.546, 9.056, 5.62], [2.627, 6.404, 11.775], [4.771, 2.083, 7.516], [7.656, 3.997, 5.925], [1.128, 4.637, 9.943], [1.164, 9.407, 5.782], [3.706, 4.853, 8.116], [9.131, 0.048, 6.023], [4.803, 5.022, 9.337], [3.899, 6.18, 7.181], [8.086, 3.318, 10.315], [9.299, 10.493, 7.653], [5.997, 6.643, 13.009], [6.569, 1.391, 11.353], [6.572, 8.876, 15.626], [9.624, 7.906, 7.74], [9.42, 9.766, 11.024], [1.199, 2.492, 15.665], [8.053, 2.059, 11.404], [4.719, 10.124, 10.762], [0.422, 7.996, 5.374], [2.339, 0.747, 10.349], [6.082, 6.456, 11.275], [4.973, 6.482, 10.06], [3.931, 3.467, 7.285], [6.352, 2.299, 7.384], [4.395, 0.877, 6.473], [0.125, 0.099, 5.316], [2.744, 9.601, 5.523], [9.179, 0.893, 11.156], [2.134, 2.133, 11.24], [9.46, 7.758, 6.104], [10.152, 7.528, 14.667], [7.792, 2.586, 6.73], [8.871, 6.288, 5.884], [9.409, 4.058, 15.463], [8.273, 2.854, 12.768], [0.6, 10.05, 14.665], [8.246, 1.367, 5.741], [5.488, 0.346, 12.037], [8.867, 2.793, 7.942], [3.473, 2.991, 11.186], [2.251, 5.004, 8.815], [7.91, 5.144, 8.265], [10.098, 9.016, 13.938], [3.472, 9.816, 8.296], [10.466, 9.434, 9.775], [0.107, 3.194, 17.193], [0.486, 6.504, 19.73], [1.454, 9.585, 23.681], [5.604, 5.682, 19.528], [7.128, 0.901, 18.862], [9.236, 4.612, 18.048], [5.579, 7.443, 17.473], [6.696, 6.086, 23.683], [5.3, 9.394, 19.322], [5.694, 3.01, 19.689], [1.768, 7.834, 21.864], [9.512, 9.589, 23.631], [9.508, 6.094, 23.638], [2.393, 0.232, 17.365], [2.878, 9.738, 20.104], [5.549, 0.837, 23.252], [4.299, 4.344, 21.671], [8.141, 6.09, 22.161], [3.08, 6.013, 20.016], [4.543, 7.542, 19.384], [4.299, 0.837, 21.666], [7.024, 4.339, 21.868], [9.61, 6.058, 16.025], [7.023, 0.838, 21.867], [3.019, 7.793, 18.042], [4.255, 6.097, 23.629], [8.387, 5.986, 20.03], [8.964, 1.794, 17.297], [5.553, 4.338, 23.255], [5.226, 0.875, 19.594], [7.023, 7.838, 21.87], [4.002, 4.184, 19.467], [1.772, 0.837, 21.864], [9.551, 0.838, 21.677], [9.51, 2.588, 23.632], [6.698, 9.588, 23.683], [1.769, 4.34, 21.858], [2.887, 9.586, 22.147], [4.256, 9.589, 23.62], [1.855, 0.612, 19.157], [6.826, 1.964, 17.092], [0.306, 0.836, 23.258], [9.55, 4.34, 21.678], [5.548, 7.838, 23.256], [1.008, 5.132, 16.423], [0.307, 4.337, 23.259], [0.055, 7.249, 17.446], [0.304, 7.835, 23.262], [0.122, 9.813, 18.904], [1.453, 6.083, 23.682], [8.439, 9.579, 20.148], [1.453, 2.59, 23.675], [3.136, 8.888, 15.11], [3.154, 2.264, 19.871], [7.159, 4.415, 19.23], [2.889, 6.088, 22.15], [8.139, 9.588, 22.16], [4.256, 2.589, 23.62], [10.192, 4.716, 19.811], [6.697, 2.588, 23.679], [8.135, 8.341, 17.886], [6.624, 3.91, 17.357], [8.141, 2.588, 22.158], [9.545, 8.062, 19.326], [2.888, 2.59, 22.145], [5.001, 1.174, 17.599], [8.431, 2.88, 20.046], [9.551, 7.835, 21.677], [0.308, 1.99, 19.017], [1.885, 6.107, 18.098], [9.078, 0.903, 19.351], [4.298, 7.836, 21.668], [8.031, 7.128, 9.857], [3.198, 6.256, 15.126], [1.969, 4.548, 14.429], [5.965, 5.302, 13.832], [4.453, 1.156, 12.959], [3.606, 4.899, 17.677], [5.232, 5.31, 16.072], [2.434, 1.054, 14.514], [7.315, 7.535, 13.37], [1.311, 4.195, 18.757], [4.758, 7.621, 13.396], [4.867, 3.397, 12.738], [6.28, 9.88, 13.055], [3.67, 3.306, 14.568], [7.64, 6.467, 16.167], [9.026, 2.057, 14.549], [1.184, 9.034, 16.609], [4.378, 9.538, 16.907]]}, "structure_after_r2SCAN": {"cell_angstrom": [10.5, 10.5, 29.0], "elements": "O O O O Si Si O Si Si Si Si O O Si O O O O Si O O O Si O O O Si Si O Si Si Si Si O O O O Si O O O Si O Si O O O O Si O O O O O O Si Si O Si O O O O O Si O O O O Si O O Hf O O O O O O O O O O O O O O Hf O Hf O Hf O O Hf O O O O O Hf Hf O Hf O O O O O Hf O Hf Hf Hf O Hf O Hf O Hf O O O O O O Hf Hf Hf O Hf O O O Hf Hf Hf O O O O Hf Hf O Ca O Bi O O O Ca Bi O O O Bi O O O Bi Ca Ca", "tags": "111001101011111101001001001001000101011101111011100000110100111010100101112111121122211222112212121121212222222112221212121211122212112121121112111111111111111111", "positions_angstrom": [[0.995, 3.076, 10.352], [10.31, 9.19, 12.236], [3.571, 5.348, 12.38], [1.158, 9.436, 7.394], [10.282, 9.322, 8.2], [7.129, 7.896, 16.7], [7.126, 1.812, 15.027], [3.871, 9.848, 6.708], [7.217, 9.067, 13.935], [7.702, 5.45, 6.66], [3.723, 0.269, 9.62], [3.536, 7.124, 10.455], [2.278, 7.542, 12.822], [3.363, 7.662, 14.083], [8.148, 9.017, 10.631], [8.668, 9.748, 14.083], [6.388, 6.367, 6.46], [1.296, 5.76, 11.082], [8.786, 3.986, 9.053], [4.925, 8.612, 6.538], [10.091, 4.894, 9.358], [4.45, 1.598, 9.03], [5.206, 7.167, 7.221], [1.52, 1.887, 12.671], [5.641, 7.363, 8.786], [8.546, 9.056, 5.62], [2.658, 6.448, 11.681], [4.771, 2.083, 7.516], [7.656, 3.997, 5.925], [1.121, 4.626, 9.928], [1.164, 9.407, 5.782], [3.706, 4.853, 8.116], [9.131, 0.048, 6.023], [4.805, 5.027, 9.33], [3.899, 6.18, 7.181], [8.042, 3.344, 10.285], [9.299, 10.493, 7.653], [6.036, 6.695, 12.935], [6.587, 1.403, 11.25], [6.662, 8.969, 15.484], [9.624, 7.906, 7.74], [9.481, 9.803, 10.98], [1.326, 2.628, 15.509], [8.065, 2.067, 11.344], [4.737, 10.104, 10.713], [0.422, 7.996, 5.374], [2.349, 0.752, 10.33], [6.078, 6.493, 11.22], [4.952, 6.499, 10.032], [3.931, 3.467, 7.285], [6.352, 2.299, 7.384], [4.395, 0.877, 6.473], [0.125, 0.099, 5.316], [2.744, 9.601, 5.523], [9.199, 0.923, 11.068], [2.103, 2.148, 11.183], [9.46, 7.758, 6.104], [10.212, 7.621, 14.557], [7.792, 2.586, 6.73], [8.871, 6.288, 5.884], [9.532, 4.139, 15.27], [8.32, 2.872, 12.688], [0.65, 10.158, 14.592], [8.246, 1.367, 5.741], [5.507, 0.38, 11.948], [8.867, 2.793, 7.942], [3.39, 3.082, 11.112], [2.251, 5.004, 8.815], [7.91, 5.144, 8.265], [10.174, 9.108, 13.855], [3.472, 9.816, 8.296], [10.533, 9.465, 9.751], [0.221, 3.308, 17.034], [0.617, 6.637, 19.562], [1.582, 9.733, 23.471], [5.716, 5.82, 19.336], [7.239, 1.034, 18.688], [9.368, 4.773, 17.822], [5.671, 7.547, 17.304], [6.825, 6.235, 23.474], [5.426, 9.52, 19.113], [5.814, 3.145, 19.494], [1.897, 7.983, 21.655], [9.64, 9.738, 23.422], [9.636, 6.242, 23.429], [2.505, 0.38, 17.157], [3.014, 9.886, 19.886], [5.677, 0.985, 23.043], [4.427, 4.492, 21.461], [8.269, 6.238, 21.952], [3.194, 6.15, 19.807], [4.653, 7.683, 19.2], [4.427, 0.985, 21.456], [7.153, 4.487, 21.658], [9.679, 6.125, 15.915], [7.152, 0.986, 21.658], [3.126, 7.926, 17.845], [4.383, 6.245, 23.42], [8.512, 6.134, 19.818], [9.064, 1.93, 17.108], [5.681, 4.487, 23.046], [5.336, 0.999, 19.411], [7.151, 7.987, 21.661], [4.114, 4.306, 19.278], [1.9, 0.985, 21.654], [9.679, 0.987, 21.468], [9.639, 2.736, 23.423], [6.826, 9.737, 23.474], [1.898, 4.489, 21.649], [3.015, 9.734, 21.938], [4.384, 9.738, 23.411], [1.973, 0.744, 18.951], [6.912, 2.09, 16.927], [0.434, 0.985, 23.049], [9.678, 4.489, 21.469], [5.677, 7.986, 23.047], [1.114, 5.233, 16.248], [0.435, 4.486, 23.05], [0.165, 7.34, 17.288], [0.432, 7.984, 23.053], [0.252, 9.937, 18.691], [1.581, 6.232, 23.472], [8.571, 9.714, 19.937], [1.582, 2.739, 23.466], [3.181, 8.97, 14.974], [3.267, 2.397, 19.668], [7.261, 4.56, 19.046], [3.018, 6.237, 21.941], [8.267, 9.737, 21.95], [4.384, 2.738, 23.41], [10.305, 4.862, 19.613], [6.826, 2.736, 23.47], [8.244, 8.43, 17.701], [6.74, 4.04, 17.175], [8.269, 2.736, 21.949], [9.665, 8.179, 19.15], [3.016, 2.738, 21.936], [5.098, 1.301, 17.421], [8.566, 3.037, 19.829], [9.68, 7.984, 21.468], [0.426, 2.112, 18.804], [2.008, 6.24, 17.915], [9.19, 1.032, 19.148], [4.426, 7.985, 21.458], [8.024, 7.106, 9.914], [3.254, 6.323, 15.008], [2.004, 4.612, 14.302], [6.034, 5.338, 13.727], [4.458, 1.224, 12.817], [3.712, 5.008, 17.493], [5.324, 5.421, 15.938], [2.521, 1.138, 14.431], [7.366, 7.596, 13.234], [1.42, 4.324, 18.579], [4.818, 7.69, 13.323], [4.888, 3.473, 12.58], [6.304, 9.938, 12.966], [3.718, 3.369, 14.399], [7.708, 6.555, 15.993], [9.131, 2.106, 14.444], [1.288, 9.133, 16.496], [4.498, 9.654, 16.727]]}, "run_times": ["melt and quench of 2 cells with the learned potential PET-MAD, 64 runs (162 atoms): 3,067 to 6,773 s each on 4 vCPUs (AMD EPYC, Intel Xeon).", "r²SCAN relaxation, 128 runs (162 atoms): 112 to 903 s each on 16 vCPUs (AMD EPYC, Intel Xeon).", "HSE06 single point, 4 runs (162 atoms): 463 to 796 s each on 16 vCPUs (AMD EPYC)."]}